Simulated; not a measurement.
{"formula": "Ca2Pd3GaSi4", "space_group": "P-4m2", "property": "orbital make-up of the electronic states", "method": {"name": "r²SCAN, with Löwdin's projections of the states", "program": "our DFT code", "known_error": "In our tests on 61 crystals, our DFT code and VASP agreed within 0.05 eV on a centre and 1 point on a share nine times in ten, but another choice of orbitals often changes a share by 10 to 60% of itself, and typically moves a centre by 0.1 eV, or by 0.3 for an early metal's d and 0.7 for a metal's p."}, "notes": ["Our DFT code projects the states on free atoms' orbitals, made orthogonal by Löwdin's method, and our own script averages over energy, so counts and shares are approximate.", "A shell's centre is the mean energy of the middle 80% of its filled states, over all its element's atoms, and its marks are the means around their 10% and 90% points. Its count includes its share of the bonds, so a formally empty shell has one too.", "Energies are from the Fermi level, and states are counted down to −12 eV, or −17 for Ga 4s, Ga 4p and Si 3p. A shell may have gaps between its marks, so its centre is a mean and needn't be a level. Weight in a distant band can pull a mark far out, and the centre too.", "Densities of states are of both spins, and are converged to about 5%, except beside narrow peaks and in dips. Those at the Fermi level are averaged over about 0.1 eV, so beside a steep edge they take in its tail.", "The rest of the states lies in shells that aren't named, such as most elements' outer s, or in no orbital, as between the atoms. Most metals' empty p shells aren't projected on, so their neighbours' counts and shares take in part of that weight.", "The empty d shell of Ca is projected on for the shares, and not for the counts.", "The d shell of Ca is wide enough to take in part of the neighbours' states, so its weight at the Fermi level can be too high."], "structure": {"cell": {"a": 4.106, "c": 10.403}, "sites": [["Ca", "2g", 0, 0.5, 0.2529], ["Pd", "1a", 0, 0, 0], ["Pd", "2g", 0, 0.5, 0.6264], ["Ga", "1b", 0.5, 0.5, 0], ["Si", "1c", 0.5, 0.5, 0.5], ["Si", "1d", 0, 0, 0.5], ["Si", "2g", 0, 0.5, 0.8583]], "relaxed_in": "r²SCAN", "starting_structure": "a calculated one from the Alexandria database"}, "values": {"filled_shells": {"Pd 4d": {"electrons_per_atom": 9.3, "centre_eV": -4.13, "lower_mark_eV": -5.9, "upper_mark_eV": -2.1}, "Ga 4s": {"electrons_per_atom": 1.1, "centre_eV": -7.42, "lower_mark_eV": -10.6, "upper_mark_eV": -2.1}, "Ga 4p": {"electrons_per_atom": 2.4, "centre_eV": -4.32, "lower_mark_eV": -8.9, "upper_mark_eV": -1.0}, "Si 3p": {"electrons_per_atom": 3.1, "centre_eV": -3.4, "lower_mark_eV": -7.0, "upper_mark_eV": -0.6}}, "states_at_the_fermi_level_per_eV_per_atom": 0.35, "mean_states_per_eV_per_atom_in_ranges_from_the_fermi_level": {"−1.5 to 0 eV": 0.44, "−0.3 to 0 eV": 0.36, "0 to 0.3 eV": 0.3, "0 to 1.5 eV": 0.28}, "shares_at_the_fermi_level_percent": {"Si 3p": 47, "Pd 4d": 18, "Ca 3d": 16, "Ga 4p": 4, "Ga 4s": 1, "the rest": 14}, "states_at_the_fermi_level_per_eV_per_atom_of_its_element": {"Ca 3d": 0.28, "Pd 4d": 0.21, "Ga 4s": 0.025, "Ga 4p": 0.16, "Si 3p": 0.41}}, "ground_state": {"method": "r²SCAN", "program": "our DFT code", "energy_above_hull_meV_per_atom": 29, "magnetic_order": "none"}, "notes_on_the_results": {"notes": ["Within 1.5 eV of the Fermi level the density of states, per eV and atom and averaged over about 0.1 eV, is highest (0.53) at −1.05 eV. Within 1.5 eV of the Fermi level it is lowest (0.23) at +1.45 eV."]}, "run_times": {"this_property": ["Our DFT code, r²SCAN single point with density of states, 2 runs (10 atoms, 324 k-points, 1,792-point k-mesh for the density of states): 23 to 24 s each on 16 vCPUs (AMD EPYC).", "Of these, the runs added for the analysis of the shells (methods run: r²SCAN) used 6.1 vCPU-minutes.", "Of these, the runs added for the analysis of the Fermi level (methods run: r²SCAN) used 6.4 vCPU-minutes.", "A calculation may also rest on runs that weren't added for it."]}}